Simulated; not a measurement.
{"formula": "Rb3K3HgF8", "space_group": "R-3m", "property": "phonon spectrum", "method": {"name": "harmonic phonons by finite displacements in r²SCAN", "program": "The DFT code for the forces and phonopy 4.13 for the interpolation, with our own scripts for the force constants and sums", "known_error": "In our tests of r²SCAN on insulators without moments, the highest optical frequency at Γ, without any longitudinal shift, was typically 1.3% from the measured one (91 crystals) and the entropy at 298 K 1.2% (62), with nine in ten within about 6 and 4%, but one soft polar mode was 30% too low."}, "notes": ["The force constants are from frozen waves at 4 distinct wavevectors, on a superlattice that is at least 15 Å across.", "The LO–TO splitting is from Born charges and ε∞ found by perturbation theory with r²SCAN.", "The sums over the modes are given whether or not the crystal survives to each temperature, and leave out anharmonicity and thermal expansion.", "An instability between the calculated wavevectors could be missed, as could a weak one to a uniform strain.", "The Debye temperature is that of a Debye spectrum with the same mean frequency, and can lie far from the usual one, which rests on the sound waves.", "The dispersion's lines are in the reciprocal axes of the conventional cell, and run from Γ up to the wave that doubles the primitive cell. A point with * is interpolated, which is least sure for the lowest branches, and can make a real mode imaginary. At ζ = 0 the longitudinal modes have their shift for that direction.", "Wavevectors q are in the reciprocal axes of the conventional cell.", "The values leave out spin–orbit coupling.", "The remaining notes are on the crystal's structure and ground state.", "The gap of a halide in r²SCAN is typically 25 to 35% too narrow, by our tests."], "structure": {"cell": {"a": 7.605, "c": 19.161}, "sites": [["Rb", "9d", 0.5, 0, 0.5], ["K", "9e", 0.5, 0, 0], ["Hg", "3a", 0, 0, 0], ["F", "6c", 0, 0, 0.2552], ["F", "18h", 0.1465, 0.8535, 0.0684]], "relaxed_in": "r²SCAN", "starting_structure": "a calculated one from the Alexandria database"}, "values": {"has_imaginary_modes": false, "highest_frequency_cm-1": 340, "optical_frequencies_at_gamma_cm-1": [41, 54, 54, 59, 59, 61, 81, 81, 96, 96, 102, 113, 118, 118, 133, 158, 158, 163, 163, 164, 165, 165, 171, 180, 180, 182, 182, 182, 187, 187, 188, 189, 197, 197, 198, 247, 247, 250, 258, 258, 259, 340], "frequencies_at_zone_boundary_cm-1": {"q = (0, 1/2, 1)": [36, 39, 41, 42, 63, 67, 67, 72, 80, 80, 86, 90, 96, 104, 111, 112, 126, 132, 134, 146, 155, 160, 164, 172, 172, 174, 176, 183, 186, 189, 191, 193, 196, 196, 200, 200, 230, 233, 234, 235, 252, 265, 265, 275, 339], "q = (1/2, 0, 1/2)": [41, 41, 53, 53, 61, 67, 68, 75, 78, 81, 81, 92, 102, 105, 108, 112, 129, 134, 134, 137, 155, 163, 168, 169, 174, 174, 176, 176, 181, 181, 185, 189, 189, 193, 198, 218, 218, 226, 228, 240, 252, 256, 268, 306, 340], "q = (0, 0, 3/2)": [41, 42, 42, 56, 56, 63, 79, 79, 80, 80, 92, 92, 92, 102, 108, 112, 118, 118, 150, 150, 158, 162, 162, 163, 168, 168, 180, 180, 186, 186, 186, 188, 189, 189, 197, 219, 219, 224, 224, 243, 256, 256, 260, 313, 339]}, "dispersion_cm-1": {"(ζ, 0, 0)": {"ζ = 0": [0, 0, 0, 41, 54, 54, 59, 59, 61, 81, 81, 96, 96, 103, 113, 118, 118, 133, 158, 159, 163, 163, 164, 165, 165, 171, 179, 179, 182, 182, 183, 187, 188, 189, 197, 197, 198, 241, 247, 247, 250, 258, 259, 315, 340], "ζ = 3/4*": [37, 41, 47, 55, 56, 60, 69, 78, 80, 82, 85, 88, 95, 105, 109, 112, 118, 126, 146, 149, 155, 163, 167, 168, 170, 170, 177, 181, 182, 182, 188, 189, 192, 196, 197, 205, 217, 225, 237, 244, 250, 256, 269, 301, 339], "ζ = 3/2": [36, 39, 41, 42, 63, 67, 67, 72, 80, 80, 86, 90, 96, 104, 111, 112, 126, 132, 134, 146, 155, 160, 164, 172, 172, 174, 176, 183, 186, 189, 191, 193, 196, 196, 200, 200, 230, 233, 234, 235, 252, 265, 265, 275, 339]}, "(ζ, ζ, 0)": {"ζ = 0": [0, 0, 0, 41, 54, 54, 59, 59, 61, 81, 81, 96, 96, 103, 113, 118, 118, 133, 158, 159, 163, 163, 164, 165, 165, 171, 179, 179, 182, 182, 183, 187, 188, 189, 197, 197, 198, 241, 247, 247, 250, 258, 259, 315, 340], "ζ = 1/3*": [44, 45, 48, 54, 55, 66, 71, 73, 74, 80, 90, 92, 97, 103, 105, 118, 122, 128, 143, 143, 148, 167, 169, 170, 172, 176, 178, 181, 181, 184, 185, 188, 195, 195, 199, 212, 217, 228, 238, 240, 247, 256, 272, 289, 339], "ζ = 1/2": [36, 39, 41, 42, 63, 67, 67, 72, 80, 80, 86, 90, 96, 104, 111, 112, 126, 132, 134, 146, 155, 160, 164, 172, 172, 174, 176, 183, 186, 189, 191, 193, 196, 196, 200, 200, 230, 233, 234, 235, 252, 265, 265, 275, 339]}, "(0, 0, ζ)": {"ζ = 0": [0, 0, 0, 41, 54, 54, 59, 59, 61, 81, 81, 96, 96, 103, 113, 118, 118, 137, 158, 158, 163, 163, 164, 165, 165, 173, 179, 179, 182, 182, 182, 187, 187, 188, 197, 197, 197, 239, 247, 247, 250, 258, 258, 317, 340], "ζ = 3/4*": [27, 27, 41, 44, 57, 57, 66, 66, 71, 84, 84, 91, 91, 102, 113, 117, 117, 127, 154, 154, 163, 163, 164, 165, 166, 166, 180, 180, 185, 185, 185, 188, 188, 188, 197, 202, 202, 240, 240, 241, 255, 257, 257, 315, 339], "ζ = 3/2": [41, 42, 42, 56, 56, 63, 79, 79, 80, 80, 92, 92, 92, 102, 108, 112, 118, 118, 150, 150, 158, 162, 162, 163, 168, 168, 180, 180, 186, 186, 186, 188, 189, 189, 197, 219, 219, 224, 224, 243, 256, 256, 260, 313, 339]}}, "density_of_states": {"bin_width_cm-1": 20, "percent_of_modes": [0, 2, 9, 9, 8, 8, 4, 6, 14, 17, 3, 6, 5, 3, 1, 1, 2, 0]}, "mean_frequency_cm-1": 155, "mean_frequency_by_element_cm-1": {"Rb": 86, "K": 133, "Hg": 84, "F": 197}, "debye_temperature_of_the_mean_frequency_K": 296, "widest_gap_cm-1": 22, "branch_groups": [{"branches": 44, "range_cm-1": [0, 317], "kinetic_energy_percent": {"F": 52, "K": 20, "Rb": 20}}, {"branches": 1, "range_cm-1": [339, 340], "kinetic_energy_percent": {"F": 98}}], "zero_point_energy_meV_per_atom": 28.7, "vibrational_free_energy_meV_per_atom": {"50 K": 28, "100 K": 23, "200 K": 1, "298 K": -31, "600 K": -174, "1000 K": -424}, "vibrational_entropy_J_per_K_mol_atoms": {"50 K": 4.9, "100 K": 13.6, "200 K": 27.3, "298 K": 36.4, "600 K": 53.4, "1000 K": 66.0}, "isochoric_heat_capacity_J_per_K_mol_atoms": {"50 K": 8.4, "100 K": 16.6, "200 K": 22.2, "298 K": 23.6, "600 K": 24.6, "1000 K": 24.8}, "isochoric_specific_heat_at_298_K_J_per_g_K": 0.488, "mean_on_site_force_constant_N_per_m": {"Rb": 46, "K": 46, "Hg": 143, "F": 47}, "rms_displacement_along_one_axis_at_298_K_Å": {"Rb": 0.144, "K": 0.139, "Hg": 0.12, "F": 0.143}, "rms_displacement_along_one_axis_at_0_K_Å": {"Rb": 0.053, "K": 0.062, "Hg": 0.039, "F": 0.073}, "rms_displacement_by_axis_at_298_K_Å": {"Rb": {"c": 0.127, "perpendicular to c": 0.151}, "K": {"c": 0.149, "perpendicular to c": 0.133}, "Hg": {"c": 0.12, "perpendicular to c": 0.12}, "F": {"c": 0.142, "perpendicular to c": 0.143}}}, "ground_state": {"method": "r²SCAN", "program": "dft", "energy_above_hull_meV_per_atom": 14, "magnetic_order": "none"}, "notes_on_the_results": {"notes": ["The optical frequencies at Γ are without the shift of the longitudinal modes, which takes none above the highest.", "The zone's boundary is listed only where a wave doubles the cell. The softest mode there has 69% of its kinetic energy on Rb, 16% on F and 14% on K, and moves the atoms mostly perpendicular to c. Rb moves furthest."]}, "run_times": {"this_property": ["r²SCAN single point (15 atoms, 4×4×4 k-mesh): 19 s on 4 vCPUs (Intel Xeon).", "r²SCAN single point, 49 runs: from 10 s (15 atoms, 4×4×4 k-mesh) to 55 s (30 atoms, 32 k-points) on 16 vCPUs, summing to 19 min.", "r²SCAN DFPT permittivity and Born charges with their ground state (15 atoms, 3×3×3 k-mesh, further k-points of its own for the field's response): 18 s on 16 vCPUs (Intel Xeon).", "phonopy, phonon spectrum and thermal properties from given force constants (15 atoms): 5 s on 4 vCPUs (AMD EPYC).", "phonopy, phonon density of states from given force constants (15 atoms): 3 s on 4 vCPUs (AMD EPYC).", "phonopy, phonon dispersion from given force constants (15 atoms): 2 s on 4 vCPUs (AMD EPYC).", "Together these used 5.3 vCPU-hours."]}}